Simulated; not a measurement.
{"formula": "Na2CaCeSe4", "space_group": "P2/m", "property": "band gap under pressure", "method": {"name": "r²SCAN+rVV10, from cells of slightly less and more volume with the shape and atoms relaxed, at 0 K", "program": "dft", "known_error": "In our tests of r²SCAN on nine mostly stiff crystals without moments, the gap's dE/d ln V was on average 1.0 eV from the measured one and its dE/dP 7 meV per GPa, though a soft crystal's error per GPa can be many times that."}, "notes": ["The remaining notes are on the crystal's structure and ground state.", "r²SCAN leaves the 4f electron of trivalent Ce at the Fermi level, which can make an insulator a metal. A partly filled 4f shell has several states in r²SCAN, and a calculation can end in one that is up to 0.1 eV per atom above the lowest."], "caution": "Some of these results are doubtful; see the notes after them.", "values": {"gap_slope_with_pressure_meV_per_GPa": 11.9, "gap_slope_with_log_volume_eV": -0.45, "least_direct_gap_slope_with_log_volume_eV": -0.51, "hydrostatic_bulk_modulus_GPa": 38.2}, "structure": {"cell": {"a": 7.215, "b": 4.22, "c": 7.218, "beta": 109.27}, "sites": [["Na", "1a", 0, 0, 0], ["Na", "1e", 0.5, 0.5, 0], ["Ca", "1f", 0, 0.5, 0.5], ["Ce", "1g", 0.5, 0, 0.5], ["Se", "2m", 0.2555, 0, 0.7338], ["Se", "2n", 0.2627, 0.5, 0.2651]], "relaxed_in": "r²SCAN+rVV10", "starting_structure": "a calculated one from the Alexandria database"}, "ground_state": {"method": "r²SCAN+rVV10", "program": "dft", "energy_above_hull_meV_per_atom": 11, "band_gap_eV": 0.98, "magnetic_order": "none"}, "notes_on_the_results": {"notes": ["With 2% less and more volume (steps of 0.02 in ln V), and the shape and atoms relaxed, the pressure changes by +0.80 and −0.73 GPa, which is a bulk modulus of 38.2 GPa. Each 1% of volume changes a by 0.27%, b by 0.25% and c by 0.45%, and the angles too.", "The r²SCAN+rVV10 gap changes by +8 meV when squeezed and by −10 meV when stretched, so dE/d ln V is −0.45 eV and dE/dP is 11.9 meV per GPa.", "The least direct gap changes by +9 meV when squeezed and by −11 meV when stretched, so its dE/d ln V is −0.51 eV and its dE/dP is 13.3 meV per GPa.", "A slope of under 1 eV in the volume is within the method's error, so even its sign is unsure.", "The remaining notes are on the crystal's structure and ground state.", "At its size, the gap in r²SCAN+rVV10 is typically 20 to 40% too narrow, by our tests, and can be under half the real one.", "Its Ce comes out tetravalent, with no moment, which is doubtful in a compound without N, O, F or Cl: in our tests Ce was trivalent in all 30 such compounds that had a gap and a measured structure, though most of their formulas ask for that. So the real crystal, if it exists, may have moments on Ce, and then a narrower gap or none, whatever the method's usual error."]}, "run_times": {"this_property": ["r²SCAN+rVV10 relaxation in a fixed cell, 7 runs (8 atoms, 200 k-points): from 12 s to 36 s (both of those: 2 steps) on 16 vCPUs (Intel Xeon), summing to 2.2 min.", "r²SCAN+rVV10 single point with band energies, 2 runs (8 atoms, 48 k-points, bands at 59 k-points): 23 to 24 s each on 4 vCPUs (Intel Xeon).", "r²SCAN+rVV10 single point with band energies (8 atoms, 120 k-points, bands at 59 k-points): 10 s on 16 vCPUs (Intel Xeon).", "Together these used 41 vCPU-minutes."]}}